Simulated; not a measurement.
{"formula": "Nd3O3(PO4)", "space_group": "C2/m", "property": "effective masses", "method": {"name": "r²SCAN without spin–orbit coupling or phonons, as the bare bands' conductivity masses, averaged over each edge's carriers at 300 K", "program": "Our DFT code and BoltzTraP2 26.3.1"}, "notes": ["A carrier's mass is the harmonic mean over directions.", "The distance to the next band is the least at one k-point, among the states within 0.1 eV of the edge.", "Real 4f levels, which are left out, can lie within the gap, and then take the place of a band edge.", "Values are capped at 50 mₑ. A heavier mass is only rough, and the interpolation's noise can make it far too light.", "Coordinates of k are in the reciprocal axes of the conventional cell.", "The remaining notes are on the crystal's structure and ground state.", "Nd is calculated as trivalent, with its 4f electrons held in the core, so their moment and levels are left out. Its PAW file is pslibrary's, regenerated with an added f projector that was set by agreement with VASP.", "The gap in r²SCAN is usually too narrow, but the 4f levels that are left out, above all Pr's and Tb's, can really lie inside a wide gap, and make the real one narrower still."], "caution": "Some of these results are doubtful; see the notes after them.", "structure": {"cell": {"a": 13.047, "b": 13.253, "c": 12.348, "beta": 108.51}, "sites": [["Nd", "4g", 0, 0.1902, 0], ["Nd", "8j", 0.0064, 0.1729, 0.3118], ["Nd", "8j", 0.151, 0.3273, 0.5539], ["Nd", "8j", 0.178, 0.3457, 0.2282], ["Nd", "8j", 0.1809, 0.3431, 0.8877], ["P", "4i", 0.1632, 0, 0.8885], ["P", "4i", 0.1674, 0, 0.2655], ["P", "4i", 0.4958, 0, 0.6802], ["O", "4h", 0, 0.2134, 0.5], ["O", "4i", 0.0731, 0, 0.3186], ["O", "4i", 0.2016, 0, 0.7813], ["O", "4i", 0.2642, 0, 0.9959], ["O", "4i", 0.2736, 0, 0.3694], ["O", "4i", 0.3878, 0, 0.7092], ["O", "4i", 0.408, 0, 0.2086], ["O", "8j", 0.0016, 0.2859, 0.1635], ["O", "8j", 0.0025, 0.4041, 0.3885], ["O", "8j", 0.0965, 0.0954, 0.8878], ["O", "8j", 0.1592, 0.0964, 0.1936], ["O", "8j", 0.1618, 0.2441, 0.7222], ["O", "8j", 0.1691, 0.2735, 0.0555], ["O", "8j", 0.1739, 0.2528, 0.3884]], "relaxed_in": "r²SCAN", "starting_structure": "a calculated one from the Materials Project"}, "values": {"electron_mass_mₑ": 0.79, "electron_masses_by_direction_mₑ": {"along b": 0.76, "along [10−1]": 0.77, "at 3° from [101]": 0.85}, "electron_density_of_states_mass_mₑ": 0.76, "effective_density_of_conduction_states_at_300_K_per_cm3": 1.7e+19, "conduction_bottom_at": "Γ", "distance_to_the_next_conduction_band_eV": 0.41, "hole_mass_mₑ": 4.4, "hole_masses_by_direction_mₑ": {"at 18° from the normal to the ab plane": 2.6, "at 18° from a": 3.5, "along b": "over 50"}, "hole_density_of_states_mass_mₑ": 10, "effective_density_of_valence_states_at_300_K_per_cm3": 7.9e+20, "valence_top_at": "near k = (0.13, 0, 0.13)", "distance_to_the_next_valence_band_eV": 0.0}, "ground_state": {"method": "r²SCAN", "program": "our DFT code", "energy_above_hull_meV_per_atom": 0, "magnetic_order_without_4f_moments": "none"}, "notes_on_the_results": {"notes": ["Holes, whose edge lies at a point near k = (0.13, 0, 0.13): 2.62 mₑ at 18° from the normal to the ab plane, 3.50 at 18° from a and 100 along b, with a harmonic mean of 4.43. Their density-of-states mass, with all bands and valleys, is 9.98 mₑ. At the edge's own wavevector, the next band lies 0.11 eV lower. Among the states within 0.1 eV of the edge, that vertical distance falls to zero.", "The interpolation failed our checks on a uniform k-mesh of 64 points, so these masses are from one of 144, with any finer points near the band edges.", "A check of the slopes at some points suggests that the interpolation makes the holes about 9% too heavy.", "The remaining notes are on the crystal's structure and ground state.", "The crystal's relaxation began in space group Cm with 66 atoms in the primitive cell, and ended within 0.03 Å of the higher symmetry of space group C2/m."], "on_the_method": {"known_error": "We have no test on bands as narrow as its holes', whose masses depend strongly on the functional, and whose real carriers often hop as small polarons."}}, "run_times": {"this_property": ["Our DFT code, r²SCAN single point with band energies, 16 runs (66 atoms, 12 k-points): from 9 s (bands at 1 k-point) to 11 min (bands at 320 k-points) on 16 vCPUs, summing to 47 min.", "BoltzTraP2, band interpolation and Boltzmann transport (66 atoms, 18 bands, 439 irreducible k-points): 16 s on 4 vCPUs (AMD EPYC).", "BoltzTraP2, band interpolation and Boltzmann transport (66 atoms, 18 bands, 1,850 irreducible k-points): 39 s on 32 vCPUs (AMD EPYC).", "Together these used 13 vCPU-hours."]}}